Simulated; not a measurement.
{"formula": "C16H20O3S", "space_group": "Cc", "property": "effective masses", "method": {"name": "r²SCAN+rVV10 without spin–orbit coupling or phonons, as the bare bands' conductivity masses, averaged over each edge's carriers at 300 K", "program": "The DFT code and BoltzTraP2 26.3.1"}, "notes": ["A carrier's mass is the harmonic mean over directions.", "The distance to the next band is the least at one k-point, among the states within 0.1 eV of the edge.", "Values are capped at 50 mₑ. A heavier mass is only rough, and the interpolation's noise can make it far too light.", "Coordinates of k are in the reciprocal axes of the conventional cell.", "The remaining notes are on the crystal's structure and ground state.", "In a crystal of molecules, the gap in r²SCAN+rVV10 was typically 35 to 45% narrower than by G₀W₀ in our tests."], "structure": {"cell": {"a": 5.503, "b": 15.476, "c": 17.063, "beta": 96.19}, "sites": [["C", "4a", 0, -0.0008, 0], ["C", "4a", 0.0396, 0.058, 0.1331], ["C", "4a", 0.0835, 0.1211, 0.2639], ["C", "4a", 0.1095, 0.2706, 0.9674], ["C", "4a", 0.1236, 0.0044, 0.0741], ["C", "4a", 0.1509, 0.3367, 0.1043], ["C", "4a", 0.1683, 0.0665, 0.2088], ["C", "4a", 0.1743, 0.3983, 0.2415], ["C", "4a", 0.1939, 0.4, 0.5382], ["C", "4a", 0.2351, 0.3401, 0.673], ["C", "4a", 0.2472, 0.2704, 0.0495], ["C", "4a", 0.2843, 0.4518, 0.4826], ["C", "4a", 0.2873, 0.336, 0.1868], ["C", "4a", 0.2939, 0.3918, 0.3261], ["C", "4a", 0.3188, 0.394, 0.6144], ["C", "4a", 0.3633, 0.3322, 0.7458], ["H", "4a", -0.021, 0.3836, 0.2402], ["H", "4a", 0.0648, 0.042, 0.4552], ["H", "4a", 0.0266, 0.364, 0.5233], ["H", "4a", 0.0668, 0.3046, 0.6589], ["H", "4a", 0.1338, 0.332, 0.9379], ["H", "4a", 0.1612, 0.4014, 0.0785], ["H", "4a", 0.174, 0.219, 0.9312], ["H", "4a", 0.1909, 0.4646, 0.2204], ["H", "4a", 0.2343, 0.2063, 0.0761], ["H", "4a", 0.2902, 0.0324, 0.5883], ["H", "4a", 0.2832, 0.2706, 0.2113], ["H", "4a", 0.2901, 0.3258, 0.3488], ["H", "4a", 0.3379, 0.0317, 0.2231], ["H", "4a", 0.3003, 0.2912, 0.791], ["H", "4a", 0.3551, 0.1011, 0.3426], ["H", "4a", 0.4419, 0.2829, 0.0456], ["H", "4a", 0.4802, 0.3527, 0.1841], ["H", "4a", 0.4135, 0.2388, 0.4703], ["H", "4a", 0.4821, 0.4155, 0.3333], ["H", "4a", 0.4567, 0.1766, 0.6085], ["O", "4a", 0.1293, 0.456, 0.859], ["O", "4a", 0.2023, 0.1344, 0.336], ["O", "4a", 0.3869, 0.0843, 0.8902], ["S", "4a", 0.1244, 0.4553, 0.3879]], "relaxed_in": "r²SCAN+rVV10", "starting_structure": "a measured one from the Crystallography Open Database"}, "values": {"electron_mass_mₑ": 4.1, "electron_masses_by_direction_mₑ": {"at 2° from a": 1.6, "at 2° from the normal to the ab plane": 10, "along b": "over 50"}, "electron_density_of_states_mass_mₑ": 6.2, "effective_density_of_conduction_states_at_300_K_per_cm3": 3.9e+20, "conduction_bottom_at": "zone-boundary point k = (0.5, 0.5, 0)", "distance_to_the_next_conduction_band_eV": 0.0, "hole_mass_mₑ": 5.7, "hole_masses_by_direction_mₑ": {"along a": 1.9, "normal to the ab plane": "over 50", "along b": "over 50"}, "hole_density_of_states_mass_mₑ": 10, "effective_density_of_valence_states_at_300_K_per_cm3": 8.4e+20, "valence_top_at": "zone-boundary point k = (0.5, 0.5, 0)", "distance_to_the_next_valence_band_eV": 0.0}, "ground_state": {"method": "r²SCAN+rVV10", "program": "dft", "energy_above_hull_meV_per_atom": 134, "magnetic_order": "none"}, "notes_on_the_results": {"notes": ["Electrons, whose edge lies at the zone-boundary point k = (0.5, 0.5, 0): 1.59 mₑ at 2° from a, 10.3 at 2° from the normal to the ab plane and 1000 along b, with a harmonic mean of 4.14. Their density-of-states mass, with all bands and valleys, is 6.23 mₑ. At the edge's own wavevector, the next band lies 0.05 eV higher. Among the states within 0.1 eV of the edge, that vertical distance falls to zero.", "Holes, whose edge lies at the zone-boundary point k = (0.5, 0.5, 0): 1.90 mₑ along a, 1400 normal to the ab plane and 5000 along b, with a harmonic mean of 5.69. Their density-of-states mass, with all bands and valleys, is 10.4 mₑ. Two bands meet at the edge, to within 5 meV.", "The remaining notes are on the crystal's structure and ground state.", "Its volume ends 5% smaller than in the measured structure from which it began. The calculation leaves out thermal and zero-point expansion."], "on_the_method": {"known_error": "We have no test on crystals of molecules or on bands as narrow as its electrons' and holes', whose masses depend strongly on the functional, and whose real carriers often hop as small polarons."}}, "run_times": {"this_property": ["r²SCAN+rVV10 single point with band energies, 6 runs (80 atoms, 12 k-points): from 15 s (bands at 1 k-point) to 7.0 min (bands at 320 k-points) on 16 vCPUs (Intel Xeon), summing to 18 min.", "BoltzTraP2, band interpolation and Boltzmann transport (80 atoms, 4 bands, 257 irreducible k-points): 2 s on 4 vCPUs (Intel Xeon).", "Together these used 4.7 vCPU-hours."]}}